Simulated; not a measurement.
{"formula": "SnS2", "space_group": "I-42d", "property": "band gap under pressure", "method": {"name": "r²SCAN+rVV10, from cells of slightly less and more volume with the shape and atoms relaxed, at 0 K", "program": "dft", "known_error": "In our tests of r²SCAN on nine mostly stiff crystals without moments, the gap's dE/d ln V was on average 1.0 eV from the measured one and its dE/dP 7 meV per GPa, though a soft crystal's error per GPa can be many times that."}, "notes": ["The slopes leave out spin–orbit coupling, which can change them.", "The remaining notes are on the crystal's structure and ground state.", "The gap in r²SCAN+rVV10 is typically 20 to 30% too narrow, by our tests."], "values": {"gap_slope_with_pressure_meV_per_GPa": -144, "gap_slope_with_log_volume_eV": 2.18, "least_direct_gap_slope_with_log_volume_eV": 2.18, "hydrostatic_bulk_modulus_GPa": 15.1}, "measured": ["Measured on SnS2 (P-3m1): bulk modulus 27.9 GPa.", "Measured on SnS2 (berndtite, P-3m1): bulk modulus 29 GPa (single crystal, isothermal, linear P-V fit to 5 GPa, static compression)."], "structure": {"cell": {"a": 5.611, "c": 10.301}, "sites": [["Sn", "4a", 0, 0, 0], ["S", "8d", 0.2629, 0.25, 0.125]], "relaxed_in": "r²SCAN+rVV10", "starting_structure": "a calculated one from the Open Quantum Materials Database"}, "ground_state": {"method": "r²SCAN+rVV10", "program": "dft", "energy_above_hull_meV_per_atom": 108, "band_gap_eV": 2.14, "band_gap_with_spin_orbit_eV": 2.14, "magnetic_order": "none"}, "notes_on_the_results": {"notes": ["With 2% less and more volume (steps of 0.02 in ln V), and the shape and atoms relaxed, the pressure changes by +0.33 and −0.27 GPa, which is a bulk modulus of 15.1 GPa. Each 1% of volume changes a by 0.73% and c by −0.46%.", "The r²SCAN+rVV10 gap changes by −44 meV when squeezed and by +43 meV when stretched, so dE/d ln V is 2.18 eV and dE/dP is −144.2 meV per GPa.", "The gap stays direct, so the least direct gap has nearly the same slope.", "The remaining notes are on the crystal's structure and ground state.", "The crystal lies 108 meV per atom above another structure of this formula, a measured one (COD 7038079) in space group P-3m1."]}, "run_times": {"this_property": ["r²SCAN+rVV10 relaxation in a fixed cell, 7 runs (6 atoms, 245 k-points): from 10 s (1 step) to 23 s (3 steps) on 4 vCPUs (Intel Xeon), summing to 1.9 min.", "r²SCAN+rVV10 single point with band energies, 3 runs (6 atoms, 75 k-points): from 9 s (bands at 37 k-points) to 11 s (bands at 40 k-points) on 4 vCPUs (Intel Xeon), summing to 30 s.", "Together these used 9.5 vCPU-minutes."]}}